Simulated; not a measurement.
{"formula": "Na4Pt3", "space_group": "P6/mmm", "property": "electric field gradients and quadrupole couplings", "method": {"name": "r²SCAN", "program": "dft", "known_error": "These runs use's own PAW data, which differ from the ground state's."}, "notes": ["The gradients are for atoms at rest. Vzz is the tensor's principal value of largest size. A coupling is the size of eQVzz/h, for the isotope's tabulated quadrupole moment Q (Stone, IAEA, INDC(NDS)-0833, 2021). A site's number counts its element's sites in the structure's order.", "Spin–orbit coupling is left out, which can move the gradients at and beside Pt. In our tests it moved some heavy elements' by next to nothing, and Bi's in Bi₂Se₃ by over half.", "We haven't compared a gradient at Pt with measurement, so the known error doesn't cover it."], "caution": "Some of these results are doubtful; see the notes after them.", "structure": {"cell": {"a": 5.426, "c": 5.257}, "sites": [["Na", "2c", "1/3", "2/3", 0], ["Na", "2e", 0, 0, 0.2669], ["Pt", "3g", 0.5, 0, 0.5]], "relaxed_in": "r²SCAN", "starting_structure": "a calculated one from the Alexandria database"}, "values": {"sites": {"Na1": {"Vzz_1e21_V_per_m2": -2.46, "asymmetry": 0.0, "isotope": "23Na", "quadrupole_coupling_size_MHz": 6.18, "highest_NQR_line_MHz": 3.09}, "Na2": {"Vzz_1e21_V_per_m2": 2.83, "asymmetry": 0.0, "isotope": "23Na", "quadrupole_coupling_size_MHz": 7.11, "highest_NQR_line_MHz": 3.55}, "Pt": {"Vzz_1e21_V_per_m2": -18.2, "asymmetry": 0.15, "Vzz_axis": "at right angles to c"}}}, "ground_state": {"method": "r²SCAN", "program": "dft", "energy_above_hull_meV_per_atom": 18, "magnetic_order": "none"}, "notes_on_the_results": {"notes": ["At Pt, a coarser mesh of k-points changes the gradient by 7%.", "Among the atoms of Pt, Vzz lies along 3 different directions.", "By Löwdin's projections in the DFT code, Pt's d orbitals hold 9.27 electrons, and dxy + dx²−y² − (dxz + dyz)/2 − dz² is +0.28, with z along the axis of Vzz. These counts move charge from anions to cations, so they compare only between sites with like neighbours, and to about 0.03 electron. A positive imbalance makes Vzz more positive, but uneven p orbitals, which aren't counted, often outweigh it.", "The gradient at Pt is what is left of large parts that cancel.", "At Na1 and Na2, a coarser mesh of k-points may change the gradient by up to a quarter, or by 0.04 × 10²¹ V/m² where it is small.", "The remaining notes are on the crystal's structure and ground state.", "Spin–orbit coupling takes the ground state's density of states at the Fermi level from 0.28 to 0.34 per eV per atom."]}, "run_times": {"this_property": ["r²SCAN single point with electric field gradients (7 atoms, 3,600 k-points): 32 s on 4 vCPUs (Intel Xeon).", "r²SCAN single point with electric field gradients on a coarser k-mesh as a check (7 atoms, 12×12×12 k-mesh): 17 s on 4 vCPUs (Intel Xeon).", "r²SCAN single point (7 atoms, 810 k-points): 18 s on 4 vCPUs (Intel Xeon).", "Together these used 4.5 vCPU-minutes."]}}